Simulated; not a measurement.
{"formula": "NbAl", "space_group": "P2_1/m", "property": "orbital make-up of the electronic states", "method": {"name": "r²SCAN, with Löwdin's projections of the states", "program": "our DFT code", "known_error": "In our tests on 61 crystals, our DFT code and VASP agreed within 0.05 eV on a centre and 1 point on a share nine times in ten, but another choice of orbitals often changes a share by 10 to 60% of itself, and typically moves a centre by 0.1 eV, or by 0.3 for an early metal's d and 0.7 for a metal's p."}, "notes": ["Our DFT code projects the states on free atoms' orbitals, made orthogonal by Löwdin's method, and our own script averages over energy, so counts and shares are approximate.", "A shell's centre is the mean energy of the middle 80% of its filled states, over all its element's atoms, and its marks are the means around their 10% and 90% points. Its count includes its share of the bonds, so a formally empty shell has one too.", "Energies are from the Fermi level, and states are counted down to −17 eV. A shell may have gaps between its marks, so its centre is a mean and needn't be a level. Weight in a distant band can pull a mark far out, and the centre too.", "Densities of states are of both spins, and are converged to about 5%, except beside narrow peaks and in dips. Those at the Fermi level are averaged over about 0.1 eV, so beside a steep edge they take in its tail.", "The rest of the states lies in shells that aren't named, such as most elements' outer s, or in no orbital, as between the atoms. Most metals' empty p shells aren't projected on, so their neighbours' counts and shares take in part of that weight."], "caution": "The crystal's structure or ground state is in some doubt; see the notes after the results.", "values": {"filled_shells": {"Nb 4d": {"electrons_per_atom": 4.4, "centre_eV": -2.0, "lower_mark_eV": -4.7, "upper_mark_eV": -0.5}, "Al 3p": {"electrons_per_atom": 2.1, "centre_eV": -3.26, "lower_mark_eV": -6.7, "upper_mark_eV": -1.0}}, "states_at_the_fermi_level_per_eV_per_atom": 0.5, "mean_states_per_eV_per_atom_in_ranges_from_the_fermi_level": {"−1.5 to 0 eV": 0.76, "−0.3 to 0 eV": 0.53, "0 to 0.3 eV": 0.45, "0 to 1.5 eV": 0.5}, "shares_at_the_fermi_level_percent": {"Nb 4d": 75, "Al 3p": 17, "the rest": 8}, "states_at_the_fermi_level_per_eV_per_atom_of_its_element": {"Nb 4d": 0.75, "Al 3p": 0.17}}, "structure": {"cell": {"a": 2.905, "b": 4.555, "c": 5.084, "beta": 96.22}, "sites": [["Nb", "2e", 0.082, 0.25, 0.3468], ["Al", "2e", 0.5048, 0.25, 0.8488]], "relaxed_in": "r²SCAN", "starting_structure": "a calculated one from the Alexandria database"}, "ground_state": {"method": "r²SCAN", "program": "our DFT code", "energy_above_hull_meV_per_atom": 56, "magnetic_order": "none"}, "notes_on_the_results": {"notes": ["Within 1.5 eV of the Fermi level the density of states, per eV and atom and averaged over about 0.1 eV, is highest (1.15) at −1.05 eV. It stays above half of that from −2.23 to −0.23 eV, which reaches beyond those 1.5 eV. Within 1.5 eV of the Fermi level it is lowest (0.41) at +0.35 eV.", "The remaining notes are on the crystal's structure and ground state.", "Another structure of this formula, one built by analogy with a form of VAl, in space group Cmmm, lies 7 meV per atom below the crystal."]}, "run_times": {"this_property": ["Our DFT code, r²SCAN single point with density of states (4 atoms, 672 k-points, 4,485-point k-mesh for the density of states): 17 s on 16 vCPUs (Intel Xeon)."]}}